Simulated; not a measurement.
{"formula": "TlYIn2I6", "space_group": "R3", "property": "orbital make-up of the electronic states", "method": {"name": "r²SCAN+rVV10, with Löwdin's projections of the states", "program": "our DFT code", "known_error": "In our tests on 61 crystals, our DFT code and VASP agreed within 0.05 eV on a centre and 1 point on a share nine times in ten, but another choice of orbitals often changes a share by 10 to 60% of itself, and typically moves a centre by 0.1 eV, or by 0.3 for an early metal's d and 0.7 for a metal's p."}, "notes": ["Our DFT code projects the states on free atoms' orbitals, made orthogonal by Löwdin's method, and our own script averages over energy, so counts and shares are approximate.", "A shell's centre is the mean energy of the middle 80% of its filled states, over all its element's atoms, and its marks are the means around their 10% and 90% points. Its count includes its share of the bonds, so a formally empty shell has one too.", "Energies are from the valence-band top, and states are counted down to −17 eV. A shell may have gaps between its marks, so its centre is a mean and needn't be a level. Weight in a distant band can pull a mark far out, and the centre too.", "The shares of the highest filled and the lowest empty state are means over any states that are degenerate with them. Those within 0.3 eV can differ, since a flatter band nearby can outweigh that state.", "The rest of the states lies in shells that aren't named, such as most elements' outer s, or in no orbital, as between the atoms. Most metals' empty p shells aren't projected on, so their neighbours' counts and shares take in part of that weight.", "The d shell of Y is wide enough to take in part of the neighbours' states, so its weight in the filled states can be too high.", "These states are calculated without spin–orbit coupling, which would split I 5p, In 5p and Tl 6p.", "The remaining notes are on the crystal's structure and ground state.", "The gap of a halide in r²SCAN+rVV10 is typically 25 to 35% too narrow, by our tests.", "With spin–orbit coupling a gap in r²SCAN+rVV10 is usually too narrow, so it needn't be nearer the real one than the gap without."], "caution": "The crystal's structure or ground state is in some doubt; see the notes after the results.", "structure": {"cell": {"a": 8.585, "c": 20.799}, "sites": [["Tl", "3a", 0, 0, 0], ["Y", "3a", 0, 0, 0.4867], ["In", "3a", 0, 0, 0.278], ["In", "3a", 0, 0, 0.7985], ["I", "9b", 0.0188, 0.3992, 0.2324], ["I", "9b", 0.054, 0.6673, 0.0633]], "relaxed_in": "r²SCAN+rVV10", "starting_structure": "a calculated one from the Alexandria database"}, "values": {"filled_shells": {"Tl 6s": {"electrons_per_atom": 2.0, "centre_eV": -4.43, "lower_mark_eV": -5.3, "upper_mark_eV": -0.9}, "Tl 6p": {"electrons_per_atom": 0.9, "centre_eV": null, "lower_mark_eV": null, "upper_mark_eV": -1.6}, "Y 4d": {"electrons_per_atom": 1.8, "centre_eV": null, "lower_mark_eV": null, "upper_mark_eV": -1.0}, "In 5s": {"electrons_per_atom": 2.0, "centre_eV": -2.67, "lower_mark_eV": -4.4, "upper_mark_eV": -0.2}, "In 5p": {"electrons_per_atom": 0.9, "centre_eV": null, "lower_mark_eV": null, "upper_mark_eV": -1.4}, "I 5p": {"electrons_per_atom": 5.3, "centre_eV": -2.04, "lower_mark_eV": -3.5, "upper_mark_eV": -0.9}}, "shares_within_0.3_eV_of_the_valence_band_top_percent": {"I 5p": 56, "In 5s": 36, "Y 4d": 3, "In 5p": 1, "Tl 6s": 1, "Tl 6p": 1, "the rest": 2}, "shares_within_0.3_eV_of_the_conduction_band_bottom_percent": {"Y 4d": 61, "In 5p": 16, "Tl 6p": 11, "I 5p": 5, "the rest": 6}, "shares_of_the_highest_filled_state_percent": {"I 5p": 50, "In 5s": 40, "Y 4d": 4, "In 5p": 3, "Tl 6p": 1, "the rest": 1}, "shares_of_the_lowest_empty_state_percent": {"Y 4d": 63, "In 5p": 17, "Tl 6p": 12, "I 5p": 2, "the rest": 6}}, "ground_state": {"method": "r²SCAN+rVV10", "program": "our DFT code", "energy_above_hull_meV_per_atom": 64, "magnetic_order": "none"}, "notes_on_the_results": {"notes": ["Part of Tl 6p lies far down, among the s bands, which pull its lower mark down to −12.2 eV, and can pull its centre too, which comes out at −4.19 eV, so neither is given as a value.", "Part of Y 4d lies far down, among the s bands, which pull its lower mark down to −10.3 eV, and can pull its centre too, which comes out at −2.98 eV, so neither is given as a value.", "Part of In 5p lies far down, among the s bands, which pull its lower mark down to −12.2 eV, and can pull its centre too, which comes out at −3.64 eV, so neither is given as a value.", "The remaining notes are on the crystal's structure and ground state.", "The crystal's relaxation moved far from the starting structure."]}, "run_times": {"this_property": ["Our DFT code, r²SCAN+rVV10 single point with density of states (10 atoms, 4×4×4 k-mesh, 8×8×8 k-mesh for the density of states): 87 s on 16 vCPUs (Intel Xeon)."]}}